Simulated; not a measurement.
{"formula": "Sr2AgPuO6", "space_group": "C2/m", "property": "relaxed structure and formation energy", "method": {"name": "r²SCAN+U (U = 1 eV on Pu)", "program": "dft", "known_error": "On 18 oxides and halides of Np and Pu in our tests, each left out of the fit of its elements' energies, it missed measured formation enthalpies by 0.04 eV per atom on average, but, partly against estimated enthalpies, it put some halides 0.05 to 0.27 too low."}, "notes": ["A learned potential took the relaxation's first steps, and DFT finished it. No distortion of lower symmetry was looked for, except any that an order of spins or orbitals brings, so the crystal may be unstable against one.", "The values with spin–orbit coupling rest on a further run, with no atom moved and the spins started along c. All the others leave it out.", "The hull is built from a list of measured and predicted phases of these elements, in the same method. Most of those were relaxed by a learned potential and then loosely by DFT, which in a few left the potential's cell as it was.", "The energies of the metals with a U, and of O₂, F₂ and Cl₂, each have a shift that is fitted to measured formation enthalpies.", "The density takes Pu's mass number as 244.", "A label such as O1 counts that element's sites, in the structure's order.", "The formation energy is relative to fcc Ag, fcc Sr (ferromagnetic in r²SCAN, unlike the real metal; the moments lower that metal by about 8 meV per Sr atom), Pu's fitted energy and O₂'s fitted energy.", "Our list of phases has no other structure of this formula, so none was compared.", "The moments on plutonium are the spins alone, without the orbital moment, which opposes the spin and is usually as large or larger. The real moments on plutonium, and their order, may be quite different, or they may vanish.", "Plutonium has no stable isotope, so this crystal is radioactive.", "Its gap is called direct or indirect in the zone of the magnetic cell, which is twice as large as the crystal's primitive cell and folds its bands.", "The formation energy isn't corrected for spin–orbit coupling.", "In our tests on NpO₂ and PuO₂, the gap in r²SCAN+U was 0.9 to 1.4 eV too narrow (against the measured gaps in McCleskey et al., J. Appl. Phys. 113, 013515, 2013).", "With spin–orbit coupling a gap in r²SCAN+U is usually too narrow, so it needn't be nearer the real one than the gap without.", "r²SCAN+U can choose the wrong magnetic order, or give one to a crystal that really has none."], "caution": "Some of these results are doubtful; see the notes after them.", "structure": {"cell": {"a": 10.367, "b": 5.838, "c": 6.003, "beta": 124.15}, "sites": [["Ag", "2a", 0, 0, 0], ["Sr", "4i", 0.2504, 0, 0.7312], ["Pu", "2d", 0, 0.5, 0.5], ["O", "4i", 0.2826, 0, 0.173], ["O", "8j", 0.064, 0.2607, 0.3372]], "relaxed_in": "r²SCAN+U (U = 1 eV on Pu)", "before_relaxation": {"source": "a calculated one from the Alexandria database", "space_group": "C2/m", "cell": {"a": 10.581, "b": 5.905, "c": 6.014, "beta": 123.31}, "sites": [["Ag", "2a", 0, 0, 0], ["Sr", "4i", 0.2497, 0, 0.7251], ["Pu", "2d", 0, 0.5, 0.5], ["O", "4i", 0.2907, 0, 0.1735], ["O", "8j", 0.068, 0.2615, 0.3416]]}}, "values": {"formation_energy_eV_per_atom": -2.464, "energy_above_hull_meV_per_atom": 59, "band_gap_eV": 1.1, "gap_is_direct": false, "least_direct_gap_eV": 1.11, "density_g_per_cm3": 6.88, "volume_Å3_per_atom": 15.03, "magnetic_order": "antiferromagnetic", "kind_of_order_is_decided_in_this_method": true, "net_moment_μB_per_formula_unit": 0.0, "band_gap_with_spin_orbit_eV": 0.96, "dimensions_of_bonding": 3, "is_polar": false, "nearest_neighbours_Å": {"Pu–O": 1.99, "Ag–O": 2.31, "Sr–O": 2.48}, "neighbours": {"Ag": "6 O (4 at 2.31 and 2 at 2.50 Å) [AgO₆ octahedron, angles 82 to 98°]", "Sr": "7 O (5 at 2.48 to 2.59 and 2 at 3.03 Å) [2 more O at 3.41 Å]", "Pu": "6 O (2 at 1.99 and 4 at 2.02 Å) [PuO₆ octahedron]", "O1": "1 Pu at 1.99 Å, 3 Sr (1 at 2.48 and 2 at 3.03 Å) and 1 Ag at 2.50 Å", "O2": "1 Pu at 2.02 Å, 1 Ag at 2.31 Å and 2 Sr at 2.55 and 2.59 Å"}, "shortest_distances_of_other_pairs_Å": {"Sr–Pu": 3.56, "Ag–Sr": 3.62}, "lowest_mixture_of_other_formulas": [{"formula": "Sr2PuO5", "space_group": "P2_1/c", "share_of_atoms": 0.48, "formation_energy_eV_per_atom": -3.068, "structure_is_by_analogy": true}, {"formula": "Sr2Pu2O7", "space_group": "P-1", "share_of_atoms": 0.22, "formation_energy_eV_per_atom": -3.25, "structure_is_by_analogy": true}, {"formula": "SrAg3O4", "space_group": "Pm-3n", "share_of_atoms": 0.16, "formation_energy_eV_per_atom": -1.05, "structure_is_from": "OQMD"}, {"formula": "SrAg2O4", "space_group": "I4_1/a", "share_of_atoms": 0.14, "formation_energy_eV_per_atom": -1.195, "structure_is_by_analogy": true}], "energy_above_that_mixture_meV_per_atom": 59}, "notes_on_the_results": {"notes": ["Through its 6 O, Ag shares edges with 6 Sr, and corners with 2 Sr and 6 Pu. Through its 7 O, Sr shares edges with 3 Ag, 4 Sr and 3 Pu, and corners with 1 Ag, 2 Sr and 1 Pu. Through its 6 O, Pu shares edges with 6 Sr, and corners with 6 Ag and 2 Sr.", "Occupations of the f shells' natural orbitals, out of 1 for each spin, with U = 1 eV on Pu: Pu, majority 0.99, 0.54 × 3, 0.23, 0.22, 0.21 and minority 0.37, 0.35, 0.33, 0.20, 0.19, 0.18, 0.00. These 5f orbitals are found without spin–orbit coupling, which would mix them, so the real states are combinations of them.", "The electrons with a U may settle in several states, and this is the lowest that a search found in this cell."]}, "run_times": {"relaxation_and_ground_state": ["The learned potential PET-OMat, first guess at the structure, which DFT may not use (10 atoms): 10 s on 4 vCPUs (AMD EPYC).", "r²SCAN+U single point, 11 runs: from 11 s (10 atoms, 72 k-points, light settings) to 70 s (20 atoms, 36 k-points, spin-polarised, light settings) on 4 vCPUs, summing to 5.2 min.", "r²SCAN+U single point, 9 runs (spin-polarised): from 11 s (20 atoms, 50 k-points, light settings) to 61 s (20 atoms, 144 k-points) on 16 vCPUs, summing to 4.2 min.", "r²SCAN+U search for the lowest filling of the orbitals, 2 runs (spin-polarised, light settings): 17 s (20 atoms, 12 k-points) and 55 s (10 atoms, 16 k-points) on 4 vCPUs (Intel Xeon).", "r²SCAN+U relaxation (10 atoms, 5×5×5 k-mesh, spin-polarised, 10 steps): 50 s on 16 vCPUs (AMD EPYC).", "r²SCAN+U single point with band energies, 4 runs (20 atoms, spin-polarised): from 21 s (24 k-points, bands at 12 k-points) to 2.3 min (144 k-points, bands at 145 k-points) on 16 vCPUs, summing to 5.6 min.", "r²SCAN+U+SOC single point with band energies, 2 runs (20 atoms, 24 k-points): 67 s (bands at 12 k-points) and 16 min (with a search for the band edges over many further k-points) on 16 vCPUs (AMD EPYC).", "Together these used 7.9 vCPU-hours."]}}